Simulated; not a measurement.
{"formula": "ZnPtAsO6", "space_group": "P-31c", "property": "magnetocrystalline anisotropy and orbital moments", "method": {"name": "r²SCAN with spin–orbit coupling, by second variation with a local stand-in for r²SCAN's exchange–correlation kernel in the spins' response", "program": "dft", "known_error": "On 20 ferromagnetic metals in our tests, given their measured structures and orders, it had the measured easy direction for 15 and the anisotropy constant within a factor of two for 10, but another order can reverse its sign."}, "notes": ["These values belong to the calculated collinear order, which may well not be the real one, and another order would have others.", "The finest k-mesh has 2,560 points, with 110 empty bands and a smearing of 0.1 eV.", "The remaining notes are on the crystal's structure and ground state.", "Without a U, r²SCAN can turn an insulating oxide or halide with moments into a metal.", "r²SCAN can give a metal moments that are too large, or that the real one lacks, and can choose the wrong order."], "caution": "The crystal's structure or ground state is in some doubt; see the notes after the results.", "structure": {"cell": {"a": 4.986, "c": 8.746}, "sites": [["Zn", "2b", 0, 0, 0], ["Pt", "2c", "1/3", "2/3", 0.25], ["As", "2d", "2/3", "1/3", 0.25], ["O", "12i", 0.0201, 0.3638, 0.634]], "relaxed_in": "r²SCAN", "starting_structure": "a calculated one from the Alexandria database"}, "values": {"anisotropy_constant_MJ_per_m3": null}, "ground_state": {"method": "r²SCAN", "program": "dft", "energy_above_hull_meV_per_atom": 66, "magnetic_order": "ferromagnetic"}, "notes_on_the_results": {"notes": ["None of the figures below is given as a value, since it is an oxide or a halide that comes out as a metal, which is often false and then spoils the anisotropy.", "Spin–orbit coupling is added to the collinear state by second variation. In r²SCAN the spin moments within atomic spheres are Pt 0.22, O 0.11 μB. The net spin moment gives μ₀M = 0.12 T.", "The spins come out lying in the plane at right angles to c. Along c they cost 3.97 meV per magnetic atom more, so K = −6.76 MJ/m³, to within about 1.10 from the k-points and their smearing.", "Orbital moments within atomic spheres, in second variation, with the spins along c and then along [1 −1 0], and positive where parallel to the atom's spin: Pt 0.037 and 0.102; O 0.002 and 0.006 μB.", "The remaining notes are on the crystal's structure and ground state.", "The Pt ions lie on a symmetry axis and, by a rough count from the net moment, may have their d level partly filled. Uniform strains that split it led to no clearly lower state, but no run started from a Jahn–Teller distortion that alternates from ion to ion. So r²SCAN could have missed a gap that needs such a distortion, or an order of the orbitals or charges.", "Spin–orbit coupling takes the ground state's density of states at the Fermi level from 0.36 to 0.49 per eV per atom."]}, "run_times": {"this_property": ["r²SCAN single point with force-theorem magnetic anisotropy, 2 runs (18 atoms, 320 k-points, spin-polarised): 38 s and 1.8 min (2,560-point k-mesh for the non-self-consistent bands) on 16 vCPUs (AMD EPYC).", "pymatgen, Ewald sums of magnetic dipoles: 1 s on 4 vCPUs (Intel Xeon).", "Together these used 39 vCPU-minutes."]}}